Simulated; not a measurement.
{"material": "amorphous Ta₄₄Al₃₆Hf₂₀ oxide", "family": "amorphous high-κ oxides", "design": {"base": "Ta", "second": "Al", "second_percent": 36, "third": "Hf", "third_percent": 20, "fourth": null, "fourth_percent": 0, "nitrogen": 0}, "nominal_atomic_percent": {"Al": 11.84, "Hf": 6.58, "O": 67.11, "Ta": 14.47}, "method": "One cell of this glass, which learned potentials quenched from the melt and DFT then relaxed. One cell's values scatter about the glass's. Springs kept the hot anions from pairing. So fast a quench leaves more disorder than a real glass has, and the composition may really crystallise or unmix. VASP then calculated the cells in r²SCAN+rVV10 at one k-point, without spin. A cell counts as relaxed if no force is over 0.15 eV/Å. A learned potential proposes how the ions follow a strain or a field, and directions in which it slides are pinned. That can leave one cell's modulus a fifth too high. The moduli are Voigt's averages, an upper bound. Neighbours are counted within 1.32 times the cation's usual distance to its three nearest anions, and their means are over the cations. The mean bond length averages each kind of bond's median. The formation energy is from the elements' crystals and molecules, whose runs had their own cutoff and k-meshes, with no correction. The electrons' responses are plain r²SCAN's. The spectrum is of independent electrons on a finer mesh, with the empty bands raised by HSE06's shift. Tauc's line is fitted where α is 30,000 to 200,000 per cm, and no gap is given where it ends well below the cells' lowest transitions. The index is at 633 nm, from ε∞ in a finite field, with that spectrum's dispersion.", "check_against_measurements": {"summary": "Against measurements on dense films and bulk glasses of oxides and oxynitrides, this method's mean error, and its root-mean-square error in a change, were: density 1% low and 5% (45 cases); Young's modulus 18% low and 21% (29 cases); index 1% high and 3% (34 cases); dielectric constant κ 3% low and 37% (76 cases); Tauc gap 13% low and 23% (31 cases, and 1 with no value). Over amorphous materials of all sorts, they were 1% high and 2% for 50 bond lengths, and 1% high and 13% for 53 coordination numbers. No formation energy or thermal conductivity was compared.", "properties": {"density": {"bar": "met", "least_change_taken_as_resolved": "12%"}, "Young's modulus": {"bar": "missed, with an error in a change of 21% (23% among films), against a bar of 11% and 64% for predicting no change", "least_change_taken_as_resolved": "26%"}, "refractive index": {"bar": "missed, with an error in a change of 4.1% among films, against a bar of 3.5% and 19% for predicting no change", "least_change_taken_as_resolved": "7%"}, "dielectric constant κ": {"bar": "missed, with an error in a change of 37% (45% among films), against a bar of 15% and 90% for predicting no change", "least_change_taken_as_resolved": "57%"}, "Tauc gap": {"bar": "missed, with an error in a change of 23%, against a bar of 9% and 39% for predicting no change", "least_change_taken_as_resolved": "26%"}, "mean bond length": {"bar": "missed, with an error in a change of 2.7% among films, against a bar of 2% and 22% for predicting no change", "least_change_taken_as_resolved": "4%"}, "mean coordination number": {"bar": "missed, with an error in a change of 13% (15% among films), against a bar of 10% and 69% for predicting no change", "least_change_taken_as_resolved": "17%"}}}, "atoms_in_the_cell": {"Al": 12, "Hf": 6, "O": 65, "Ta": 14}, "density_g_per_cm3": 6.939, "mean_coordination": 5.344, "mean_bond_length_angstrom": 1.95, "formation_energy_ev_per_atom": -3.205, "static_dielectric_constant": 14.268, "refractive_index": 1.993, "tauc_gap_ev": 4.754, "electronic_dielectric_constant": 3.844, "hse06_gap_between_levels_at_gamma_ev": 4.662, "failures": ["It gave no elastic constants. They came out unstable, which this method's noise can cause."], "structure_from_the_learned_potential": {"cubic_cell_side_angstrom": 10.637, "positions_angstrom": {"Al": [[5.436, 2.984, 9.771], [9.397, 8.582, 0.757], [9.657, 5.359, 6.009], [1.479, 4.019, 0.698], [3.756, 5.289, 3.586], [3.287, 0.532, 10.45], [7.108, 3.424, 6.04], [9.415, 4.275, 0.605], [5.0, 0.408, 2.607], [9.009, 3.787, 3.562], [4.507, 5.217, 6.408], [9.628, 6.38, 8.811]], "Hf": [[6.907, 7.621, 6.649], [7.048, 5.096, 8.769], [6.497, 2.943, 2.583], [4.794, 8.034, 3.987], [5.084, 5.408, 0.982], [1.327, 3.912, 7.518]], "O": [[10.347, 0.214, 5.308], [4.889, 4.756, 9.446], [4.969, 8.484, 6.005], [6.786, 7.367, 4.488], [2.784, 2.568, 6.894], [3.074, 5.019, 0.651], [6.166, 3.649, 0.639], [7.976, 1.488, 3.296], [10.6, 3.015, 0.284], [7.417, 3.751, 4.323], [5.038, 1.792, 3.764], [8.364, 3.879, 1.938], [3.111, 5.189, 7.512], [10.596, 5.606, 7.533], [8.006, 6.936, 8.287], [10.406, 9.902, 10.539], [8.715, 10.089, 1.775], [1.672, 1.296, 0.048], [1.819, 3.256, 2.295], [3.142, 3.873, 4.626], [3.794, 10.267, 8.934], [1.226, 10.586, 8.638], [10.207, 2.466, 3.72], [8.525, 9.49, 4.218], [9.675, 5.372, 4.042], [0.002, 7.719, 4.209], [6.748, 0.412, 9.191], [2.377, 9.41, 0.158], [0.147, 5.228, 1.337], [6.694, 3.146, 8.543], [0.929, 8.05, 1.668], [4.561, 6.694, 2.492], [4.817, 0.703, 6.452], [4.184, 1.954, 10.115], [4.323, 7.096, 10.366], [3.479, 0.286, 1.715], [0.534, 4.007, 5.621], [6.235, 1.144, 1.497], [5.01, 4.31, 2.754], [5.63, 8.523, 8.305], [8.75, 1.332, 10.5], [9.055, 7.374, 2.129], [4.247, 6.181, 5.009], [5.607, 9.552, 0.524], [2.902, 8.89, 3.496], [2.37, 1.451, 4.523], [8.899, 4.998, 9.743], [10.265, 7.502, 10.036], [5.865, 5.946, 7.259], [2.193, 7.364, 8.951], [5.606, 9.635, 3.325], [0.544, 0.068, 2.664], [8.226, 4.536, 6.795], [6.679, 6.345, 10.61], [7.87, 8.845, 10.422], [8.798, 6.997, 5.861], [5.284, 3.601, 6.058], [7.528, 1.752, 6.264], [1.598, 4.583, 9.518], [2.404, 9.787, 6.489], [0.119, 8.556, 7.577], [9.588, 0.408, 7.994], [0.319, 2.462, 8.353], [7.526, 9.558, 6.791], [2.054, 5.825, 3.294]], "Ta": [[7.419, 0.106, 0.403], [9.415, 0.413, 3.504], [5.986, 8.114, 10.088], [0.474, 6.554, 2.774], [1.444, 2.988, 4.057], [7.765, 0.526, 7.604], [3.984, 2.194, 5.494], [2.002, 9.674, 2.121], [3.133, 5.774, 9.395], [4.169, 9.773, 7.226], [8.66, 7.678, 4.032], [0.022, 1.329, 9.848], [0.533, 10.173, 6.856], [1.038, 8.806, 9.514]]}}, "structure_relaxed_by_dft": {"cubic_cell_side_angstrom": 10.593, "positions_angstrom": {"Al": [[5.392, 2.888, 9.692], [9.497, 8.519, 0.858], [9.614, 5.338, 5.973], [1.489, 4.098, 0.704], [3.734, 5.259, 3.531], [3.255, 0.542, 10.414], [7.078, 3.398, 5.924], [9.397, 4.271, 0.568], [4.989, 0.382, 2.62], [8.955, 3.805, 3.491], [4.493, 5.188, 6.344], [9.554, 6.362, 8.769]], "Hf": [[6.82, 7.654, 6.633], [7.032, 4.96, 8.645], [6.463, 2.906, 2.516], [4.687, 8.005, 3.949], [5.108, 5.364, 0.954], [1.314, 3.903, 7.505]], "O": [[10.304, 0.364, 5.333], [4.926, 4.666, 9.335], [4.879, 8.452, 5.978], [6.7, 7.378, 4.494], [2.722, 2.539, 6.82], [3.091, 5.036, 0.623], [6.127, 3.551, 0.585], [7.928, 1.525, 3.219], [0.025, 3.027, 0.293], [7.367, 3.794, 4.242], [5.027, 1.779, 3.751], [8.314, 3.901, 1.873], [3.108, 5.137, 7.444], [10.528, 5.608, 7.491], [7.896, 6.94, 8.327], [10.38, 9.832, 10.465], [8.736, 9.996, 1.844], [1.595, 1.08, 0.287], [1.819, 3.301, 2.288], [3.13, 3.862, 4.6], [3.788, 10.22, 8.96], [1.248, 0.007, 8.646], [10.148, 2.507, 3.676], [8.477, 9.507, 4.314], [9.654, 5.355, 4.022], [10.552, 7.704, 4.261], [6.718, 0.374, 9.259], [2.364, 9.22, 0.157], [0.133, 5.267, 1.317], [6.703, 2.947, 8.475], [0.664, 8.145, 1.709], [4.571, 6.657, 2.45], [4.849, 0.736, 6.496], [4.0, 2.027, 9.998], [4.414, 7.011, 10.25], [3.531, 0.262, 1.656], [0.52, 3.987, 5.607], [6.173, 1.083, 1.473], [4.976, 4.264, 2.713], [5.6, 8.488, 8.263], [8.745, 1.317, 10.541], [8.939, 7.295, 2.183], [4.218, 6.157, 4.957], [5.709, 9.336, 0.566], [2.825, 8.86, 3.357], [2.399, 1.416, 4.454], [8.875, 4.926, 9.633], [10.287, 7.421, 9.976], [5.844, 5.921, 7.201], [2.256, 7.351, 8.81], [5.588, 9.599, 3.383], [0.517, 0.158, 2.724], [8.166, 4.494, 6.771], [6.736, 6.207, 10.581], [7.974, 8.759, 10.419], [8.693, 6.946, 5.862], [5.272, 3.579, 6.028], [7.562, 1.751, 6.135], [1.593, 4.626, 9.472], [2.407, 9.834, 6.489], [0.125, 8.585, 7.512], [9.503, 0.452, 8.004], [0.366, 2.434, 8.371], [7.429, 9.613, 6.844], [2.051, 5.866, 3.248]], "Ta": [[7.426, 0.018, 0.466], [9.367, 0.455, 3.545], [6.158, 7.984, 9.994], [0.42, 6.557, 2.822], [1.437, 2.961, 4.042], [7.677, 0.654, 7.621], [3.976, 2.159, 5.465], [1.931, 9.732, 2.016], [3.184, 5.759, 9.314], [4.163, 9.745, 7.24], [8.562, 7.694, 4.051], [0.018, 1.296, 9.883], [0.531, 10.246, 6.866], [1.049, 8.735, 9.408]]}}, "run_times": ["melt and quench on the learned potential PET-MAD-S 1.6 (with VASP's single points, to correct its pressure), 6 runs (97 to 100 atoms): 6,349 to 11,563 s each on 4 vCPUs (AMD EPYC).", "r²SCAN+rVV10 relaxation in VASP, 6 runs (97 to 100 atoms): 601 to 2,305 s each on 16 vCPUs (AMD EPYC, Intel Xeon).", "r²SCAN response to a field in VASP, 4 runs (97 to 100 atoms): 827 to 2,444 s each on 16 vCPUs (AMD EPYC, Intel Xeon).", "r²SCAN+rVV10 force constants in VASP, 4 runs (97 to 100 atoms): 513 to 740 s each on 16 vCPUs (AMD EPYC, Intel Xeon).", "r²SCAN+rVV10 elastic constants in VASP, 5 runs (98 to 100 atoms): 1,021 to 1,657 s each on 16 vCPUs (AMD EPYC).", "HSE06 levels in VASP, 4 runs (97 to 100 atoms): 217 to 256 s each on 16 vCPUs (AMD EPYC).", "r²SCAN optical spectrum in VASP, 4 runs (97 to 100 atoms): 648 to 875 s each on 16 vCPUs (AMD EPYC).", "r²SCAN+rVV10 elastic constants in VASP, with no result: 1,369 s on 16 vCPUs (AMD EPYC)."]}